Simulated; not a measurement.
{"formula": "BaPd2SnSb", "space_group": "P4/nmm", "property": "Bader charges", "method": {"name": "r²SCAN, with Bader's analysis of the density", "program": "our DFT code", "known_error": "In our tests on over 100 crystals, our DFT code's and VASP's mean charges of an element differed by 0.01 e in the median, and by about 0.3 e at most, in perchlorates, where our DFT code's match a calculation with all the electrons."}, "notes": ["Sites are numbered by element in the order of the structure's list, and are given only where an element's atoms differ by 0.05 e or more.", "A Bader charge is not an oxidation state: in a salt it's usually smaller, and in an alloy it also counts how the atoms share the space.", "Our own script averages the atoms' charges, and gives any maximum of the density on a bond between two like atoms of a non-metal or metalloid to those atoms.", "Electrons between the atoms, as in an electride, count as an atom's unless the density has a maximum there.", "The values leave out spin–orbit coupling."], "values": {"mean_charges_e": {"Ba": 1.28, "Pd": -0.68, "Sn": 0.19, "Sb": -0.11}, "charges_of_unlike_sites_e": {"Pd1": -0.51, "Pd2": -0.85}, "mean_basin_volumes_Å3": {"Ba": 25.9, "Pd": 22.8, "Sn": 24.1, "Sb": 26.3}}, "structure": {"origin_choice": 2, "cell": {"a": 4.712, "c": 10.969}, "sites": [["Ba", "2c", 0.25, 0.25, 0.2434], ["Pd", "2a", 0.75, 0.25, 0], ["Pd", "2c", 0.25, 0.25, 0.6275], ["Sn", "2b", 0.75, 0.25, 0.5], ["Sb", "2c", 0.25, 0.25, 0.8767]], "relaxed_in": "r²SCAN", "starting_structure": "a calculated one from the Open Quantum Materials Database"}, "ground_state": {"method": "r²SCAN", "program": "our DFT code", "energy_above_hull_meV_per_atom": 0, "magnetic_order": "none"}, "run_times": {"this_property": ["Our DFT code, r²SCAN single point with Bader charges (10 atoms, 384 k-points): 33 s on 4 vCPUs (AMD EPYC)."]}}